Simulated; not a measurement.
{"formula": "FeRhI6", "space_group": "P-31m", "property": "relaxed structure and formation energy", "method": {"name": "r²SCAN+U+rVV10 (U = 2.5 eV on Fe)", "program": "dft", "known_error": "On oxides and halides with a U in our tests, it missed measured formation enthalpies by 0.03 eV per atom and volumes by 2% on average. Its competing phases and elements may have used any of our builds. Put on one zero, their energies agreed within 0.13 meV per atom in nine of ten, but about one magnetic run in fifty ended in another state."}, "notes": ["A learned potential took the relaxation's first steps, and DFT finished it. No distortion of lower symmetry was looked for, except any that an order of spins or orbitals brings, so the crystal may be unstable against one.", "The values with spin–orbit coupling rest on a further run, with no atom moved and the spins started along c. All the others leave it out.", "The hull is built from a list of measured and predicted phases of these elements, in the same method. Most of those were relaxed by a learned potential and then loosely by DFT, which in a few left the potential's cell as it was.", "The energies of the metals with a U, and of O₂, F₂ and Cl₂, each have a shift that is fitted to measured formation enthalpies.", "The formation energy is relative to Fe's fitted energy, fcc Rh and solid I₂.", "Our list of phases has no other structure of this formula, so none was compared.", "Its gap is called direct or indirect in the zone of the magnetic cell, which is twice as large as the crystal's primitive cell and folds its bands.", "In our tests on five chlorides and bromides, the gap in r²SCAN with a U was up to 1.5 eV too narrow.", "With spin–orbit coupling a gap in r²SCAN+U+rVV10 is usually too narrow, so it needn't be nearer the real one than the gap without.", "r²SCAN+U+rVV10 can choose the wrong magnetic order, or give one to a crystal that really has none."], "caution": "Some of these results are doubtful; see the notes after them.", "values": {"formation_energy_eV_per_atom": -0.27, "energy_above_hull_meV_per_atom": 70, "band_gap_eV": 0.91, "gap_is_direct": false, "least_direct_gap_eV": 1.03, "density_g_per_cm3": 5.5, "volume_Å3_per_atom": 34.75, "magnetic_order": "antiferromagnetic", "kind_of_order_is_decided_in_this_method": true, "net_moment_μB_per_formula_unit": 0.0, "formation_energy_with_spin_orbit_eV_per_atom": -0.26, "band_gap_with_spin_orbit_eV": 0.72, "dimensions_of_bonding": 1, "is_polar": false, "nearest_neighbours_Å": {"Rh–I": 2.69, "Fe–I": 2.77}, "neighbours": {"Fe": "6 I at 2.77 Å [FeI₆ octahedron, angles 86 to 94°]", "Rh": "6 I at 2.69 Å [RhI₆ octahedron]", "I": "1 Rh at 2.69 Å and 1 Fe at 2.77 Å (Rh–I–Fe 75°)"}, "shortest_distances_of_other_pairs_Å": {"Fe–Rh": 3.3}, "lowest_mixture_of_other_formulas": [{"formula": "RhI3", "space_group": "C2/m", "share_of_atoms": 0.5, "formation_energy_eV_per_atom": -0.356, "structure_is_from": "the Materials Project"}, {"formula": "FeI2", "space_group": "C2/m", "share_of_atoms": 0.375, "formation_energy_eV_per_atom": -0.431, "structure_is_from": "the Materials Project"}, {"formula": "I2", "share_of_atoms": 0.125}], "energy_above_that_mixture_meV_per_atom": 70}, "structure": {"cell": {"a": 6.969, "c": 6.61}, "sites": [["Fe", "1a", 0, 0, 0], ["Rh", "1b", 0, 0, 0.5], ["I", "6k", 0.3111, 0, 0.2599]], "relaxed_in": "r²SCAN+U+rVV10 (U = 2.5 eV on Fe)", "before_relaxation": {"source": "a calculated one from the Alexandria database", "space_group": "C2/m", "cell": {"a": 7.446, "b": 12.782, "c": 6.667, "beta": 91.11}, "sites": [["Fe", "2a", 0, 0, 0], ["Rh", "2c", 0, 0, 0.5], ["I", "4i", 0.2907, 0, 0.2646], ["I", "8j", 0.146, 0.1467, 0.7446]]}}, "notes_on_the_results": {"notes": ["The crystal's relaxation began in space group C2/m with 8 atoms in the primitive cell, and ended within 0.03 Å of the higher symmetry of space group P-31m.", "Through its 6 I, Fe shares faces with 2 Rh. Through its 6 I, Rh shares faces with 2 Fe.", "The strongest bonds, judged by their lengths, form chains, and the shortest contact between those is I–I at 4.12 Å.", "Occupations of the d shells' natural orbitals, out of 1 for each spin, with U = 2.5 eV on Fe: Fe, majority 1.00 × 5 and minority 0.49, 0.48, 0.07, 0.06 × 2.", "Its band edges weren't searched for again with spin–orbit coupling, so its gap with that may be too wide."]}, "run_times": {"relaxation_and_ground_state": ["The learned potential PET-OMat, first guess at the structure, which DFT may not use (8 atoms): 9 s on 4 vCPUs (AMD EPYC).", "r²SCAN+U+rVV10 single point, 4 runs (8 atoms): from 13 s (72 k-points, light settings) to 26 s (36 k-points, spin-polarised) on 4 vCPUs (Intel Xeon), summing to 79 s.", "r²SCAN+U+rVV10 single point, 6 runs (spin-polarised): from 4 s (8 atoms, 90 k-points, light settings) to 21 s (16 atoms, 48 k-points, light settings) on 16 vCPUs, summing to 74 s.", "r²SCAN+U+rVV10 relaxation, 6 runs (spin-polarised): from 13 s (8 atoms, 126 k-points, 4 steps) to 57 s (16 atoms, 32 k-points, 7 steps) on 16 vCPUs, summing to 3.0 min.", "r²SCAN+U+rVV10 single point with band energies, 4 runs (16 atoms, spin-polarised): from 29 s (80 k-points, bands at 53 k-points) to 2.1 min (80 k-points, bands at 99 k-points) on 16 vCPUs, summing to 4.1 min.", "r²SCAN+U+rVV10+SOC single point with band energies (16 atoms, 24 k-points, bands at 12 k-points): 51 s on 16 vCPUs (Intel Xeon).", "Together these used 2.6 vCPU-hours."]}}